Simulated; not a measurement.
{"material": "amorphous SiO₂/largely crystalline HfO₂ with an oxide layer of 75% Al and 25% P", "family": "dipole layers between amorphous silica and largely crystalline hafnia", "design": {"dopant": "Al", "codopant": "P", "share": 25}, "added_cations_1e14_per_cm2": {"Al": 5.44, "P": 1.81}, "method": "Learned potentials made this structure. NEP89 quenched the two films, and PET-MAD relaxed them, and then, with every mass set to 25 u, melted the middle of the stack at 5000 K, held it at 3200 K for 4.5 ps, cooled it to 1400 K in 9 ps and then to 100 K, and relaxed it. r²SCAN at 500 eV (PAW, Γ point, dipole correction) then relaxed it for up to 12 steps, towards 0.12 eV/Å. Atoms tagged 0 stayed where the potentials put them, and those tagged 2 moved as one body. The undoped stacks' and crystalline oxides' values were calculated beforehand in the DFT code, with the same PAW files. A threshold shift is the vacuum step of a blank, which is the same stack with a layer of HfO₂, less this stack's. In trials with P alone, no chain of bonds joined the silica to the hafnia in 3 of 16 cells. The shift of such a cell is that of two separate faces with the oxide between them, and not of a bonded gate stack.", "check_against_measurements": "This method missed its check: for six elements, differences between mean shifts were 0.32 V off, where 0.25 was allowed and predicting no change gives 0.44. That supports a large change's direction, and not its size. The other quantities are unchecked. Measured with Al alone, in other stacks: +40 mV for each 10¹⁴/cm² (Suarez-Segovia et al., IEEE Electron Device Letters), and +0.12 V for 0.56 nm of its oxide (Zheng et al., IEEE Transactions on Electron Devices, 2022). No measured shift was compared for P.", "limits": "There is no silicon channel, gate metal or fixed charge, and the layer was put at the interface by hand. The potentials have no explicit long-range electrostatics. PET-MAD's energies favour large dipoles more than r²SCAN's do, so it probably exaggerates differences between layers. The slab's free faces can set its gap. The melt's height is fixed by an assumed volume for each oxide, which the added thickness mostly repeats.", "note": "This is one small glass. Its step scatters from glass to glass by 0.6 to 1.2 V, depending on the layer, so only the mean of many is a prediction. A state's shares are as the DFT code divides it among the atoms, and another division would give other shares.", "zero_of_the_shifts": "The blank only adds HfO₂ to HfO₂, which should shift nothing, yet its vacuum step lies 0.26 ± 0.05 V from that of the stack with no layer, for an unknown cause. So the zero of these shifts is unsure by about that much, and those from the blank were mostly more negative than the measured ones.", "threshold_shift_of_all_cells_V": {"mean": 0.041, "standard_error": 0.094, "cells": 127, "mean_from_the_stack_with_no_layer": 0.302}, "r2SCAN": {"vacuum_step_hafnia_less_silica_eV": -2.85, "slab_gap_eV": 3.79, "highest_filled_state_shares": {"Si": 0.02, "O": 0.95, "Hf": 0.0, "Al": 0.03, "P": 0.0}, "lowest_empty_state_shares": {"Si": 0.0, "O": 0.4, "Hf": 0.6, "Al": 0.0, "P": 0.0}, "threshold_shift_V": 1.156, "largest_force_left_eV_per_angstrom": 0.085, "dopants": {"Al": {"effective_coordination_number": 4.21, "oxygen_bond_angstrom": 1.787, "share_of_its_oxygens_on_Si": 0.52, "share_of_its_oxygens_on_Hf": 0.43}, "P": {"effective_coordination_number": 3.98, "oxygen_bond_angstrom": 1.538, "share_of_its_oxygens_on_Si": 0.25, "share_of_its_oxygens_on_Hf": 0.62}}, "Si_O_Si_bridges": 40, "oxygens_on_one_Si": 16, "O_O_bonds": 0}, "structure_from_the_learned_potentials": {"cell_angstrom": [10.5, 10.5, 29.0], "elements": "Si O O O O O Si O O O O O Si Si O Si O O O Si O O O Si O Si Si Si O O Si Si O Si Si Si O O O Si Si O Si O O Si O O O O O Si O Si O O O O Si O Si O Si O O O O O O O O O O O O O O O Hf Hf O O O O O Hf Hf Hf Hf O O O O O O O Hf O Hf Hf O Hf O Hf Hf O O O O O Hf O O O O O O Hf O O O Hf O O Hf Hf O Hf O O Hf O Hf Hf O Hf O O O O O O Hf Hf Al O O Al P O O O P Al O O O O Al Al O O Al O O O", "tags": "1101111100111111100001001000011101100010000010000010101010100010111001111112221212212121112122112122222122211121121221121211111222122122111222111111111111111111111111", "positions_angstrom": [[0.003, 1.511, 11.708], [2.6, 6.819, 14.813], [5.498, 1.942, 7.792], [5.363, 7.589, 11.69], [8.267, 3.942, 11.085], [3.568, 7.952, 9.836], [2.486, 6.842, 9.423], [0.172, 7.617, 15.479], [8.62, 5.064, 6.692], [3.021, 6.167, 7.998], [3.985, 1.369, 12.761], [8.88, 1.329, 12.197], [4.89, 8.561, 10.495], [1.286, 2.912, 15.928], [2.095, 4.08, 14.919], [0.676, 9.28, 12.89], [7.631, 6.384, 11.974], [2.45, 4.68, 5.789], [6.457, 4.384, 8.021], [3.416, 8.642, 6.253], [3.221, 0.674, 7.432], [8.093, 5.9, 9.291], [1.993, 8.897, 7.049], [6.089, 3.212, 6.969], [1.78, 9.274, 14.145], [8.752, 9.887, 7.314], [2.376, 6.126, 6.483], [6.188, 8.374, 7.804], [5.011, 3.895, 5.966], [3.894, 1.672, 9.94], [3.214, 5.353, 15.001], [4.717, 1.123, 11.271], [9.232, 0.253, 6.014], [8.459, 5.508, 10.827], [1.794, 8.134, 15.327], [0.744, 7.982, 7.575], [3.233, 3.182, 7.784], [9.786, 8.64, 7.486], [1.079, 7.596, 9.093], [7.53, 5.58, 7.808], [8.826, 3.444, 6.593], [0.48, 1.343, 7.632], [0.002, 1.269, 6.072], [3.533, 9.895, 5.222], [0.955, 7.925, 12.059], [3.462, 3.5, 6.185], [7.404, 2.807, 6.122], [4.726, 8.61, 7.186], [8.807, 0.345, 8.633], [3.287, 2.171, 5.278], [7.228, 10.476, 14.168], [3.953, 1.818, 8.333], [0.719, 2.722, 12.424], [2.821, 0.724, 5.825], [0.81, 5.483, 13.074], [9.991, 2.781, 5.665], [6.193, 1.728, 11.309], [9.069, 2.975, 8.135], [6.846, 7.751, 12.316], [6.768, 6.92, 7.386], [9.789, 1.638, 8.692], [0.836, 6.633, 6.645], [0.834, 6.332, 11.712], [7.237, 9.408, 7.14], [4.639, 10.019, 11.107], [10.425, 1.817, 10.135], [2.108, 5.945, 10.724], [3.229, 7.18, 5.572], [1.272, 0.677, 5.311], [9.718, 9.395, 13.511], [9.988, 5.995, 10.923], [6.069, 8.605, 9.382], [1.682, 7.545, 19.089], [9.083, 5.405, 20.054], [8.956, 1.876, 20.131], [10.114, 5.349, 23.728], [2.056, 5.354, 23.768], [7.625, 3.606, 21.96], [2.449, 1.586, 18.46], [0.908, 0.099, 23.348], [6.245, 3.182, 17.858], [10.151, 3.598, 21.771], [2.058, 8.848, 23.768], [6.26, 1.837, 20.028], [4.858, 5.36, 23.709], [10.279, 0.198, 19.683], [3.489, 8.853, 22.233], [10.266, 3.645, 19.551], [2.607, 5.84, 18.38], [3.75, 8.969, 20.11], [4.86, 1.86, 23.711], [1.432, 10.222, 18.751], [10.15, 7.1, 21.772], [4.899, 7.105, 21.751], [0.943, 1.969, 19.801], [3.796, 0.062, 18.087], [8.742, 5.356, 22.256], [2.335, 8.695, 16.686], [8.741, 1.856, 22.255], [0.909, 7.101, 23.35], [7.627, 7.108, 21.96], [6.15, 0.108, 23.343], [4.858, 8.858, 23.707], [10.365, 6.977, 19.718], [0.91, 3.6, 23.35], [2.37, 0.1, 21.95], [4.898, 3.604, 21.755], [3.653, 5.14, 16.579], [7.032, 7.034, 18.157], [3.779, 5.323, 20.023], [6.151, 3.607, 23.343], [9.68, 7.642, 17.806], [1.12, 3.052, 17.532], [7.298, 5.358, 23.772], [3.676, 1.76, 20.123], [2.373, 3.604, 21.953], [10.114, 8.856, 23.727], [3.92, 1.037, 14.669], [6.512, 0.175, 18.086], [2.06, 1.85, 23.767], [4.876, 2.651, 15.331], [6.151, 7.108, 23.34], [6.245, 5.125, 19.418], [4.049, 7.294, 18.223], [5.408, 7.033, 19.611], [7.442, 5.086, 17.617], [10.461, 3.017, 15.044], [3.49, 1.853, 22.236], [7.301, 1.86, 23.778], [7.623, 0.11, 21.961], [5.059, 3.479, 19.69], [7.298, 8.859, 23.773], [3.489, 5.355, 22.235], [5.104, 0.028, 19.638], [2.37, 7.103, 21.948], [8.741, 8.859, 22.254], [9.253, 8.815, 20.026], [8.957, 5.848, 16.307], [8.782, 3.559, 18.12], [4.898, 0.106, 21.754], [10.118, 1.85, 23.724], [10.149, 0.096, 21.768], [7.712, 8.983, 18.156], [7.638, 1.798, 18.549], [7.498, 2.68, 11.987], [6.384, 8.852, 19.76], [1.07, 5.156, 19.612], [4.866, 3.718, 16.773], [10.163, 6.712, 16.623], [2.307, 1.6, 15.842], [5.033, 9.871, 15.038], [7.132, 8.94, 16.178], [6.488, 9.328, 14.858], [2.771, 8.932, 18.427], [4.414, 5.02, 14.014], [6.247, 4.762, 16.029], [9.009, 0.22, 18.127], [7.0, 3.354, 13.472], [5.828, 4.065, 14.406], [8.365, 10.214, 12.838], [3.765, 3.231, 18.113], [7.577, 9.076, 11.805], [0.66, 3.891, 13.653], [6.527, 8.038, 13.966], [0.855, 5.88, 17.089], [0.837, 0.127, 11.971]]}, "structure_after_r2SCAN": {"cell_angstrom": [10.5, 10.5, 29.0], "elements": "Si O O O O O Si O O O O O Si Si O Si O O O Si O O O Si O Si Si Si O O Si Si O Si Si Si O O O Si Si O Si O O Si O O O O O Si O Si O O O O Si O Si O Si O O O O O O O O O O O O O O O Hf Hf O O O O O Hf Hf Hf Hf O O O O O O O Hf O Hf Hf O Hf O Hf Hf O O O O O Hf O O O O O O Hf O O O Hf O O Hf Hf O Hf O O Hf O Hf Hf O Hf O O O O O O Hf Hf Al O O Al P O O O P Al O O O O Al Al O O Al O O O", "tags": "1101111100111111100001001000011101100010000010000010101010100010111001111112221212212121112122112122222122211121121221121211111222122122111222111111111111111111111111", "positions_angstrom": [[0.16, 1.292, 11.609], [2.995, 6.59, 14.561], [5.498, 1.942, 7.792], [5.49, 7.49, 11.652], [8.328, 3.718, 10.892], [3.588, 7.865, 9.906], [2.49, 6.804, 9.417], [0.612, 7.393, 15.277], [8.62, 5.064, 6.692], [3.021, 6.167, 7.998], [4.133, 1.289, 12.744], [9.037, 1.072, 12.052], [4.935, 8.473, 10.502], [1.669, 2.765, 15.86], [2.428, 3.869, 14.762], [0.881, 9.108, 12.801], [7.657, 6.081, 11.945], [2.45, 4.68, 5.789], [6.457, 4.384, 8.021], [3.416, 8.642, 6.253], [3.221, 0.674, 7.432], [8.126, 5.86, 9.285], [1.993, 8.897, 7.049], [6.089, 3.212, 6.969], [2.111, 9.085, 13.944], [8.752, 9.887, 7.314], [2.376, 6.126, 6.483], [6.188, 8.374, 7.804], [5.011, 3.895, 5.966], [3.945, 1.608, 9.943], [3.588, 5.118, 14.789], [4.803, 1.021, 11.223], [9.232, 0.253, 6.014], [8.513, 5.297, 10.753], [2.22, 7.919, 15.1], [0.744, 7.982, 7.575], [3.233, 3.182, 7.784], [9.786, 8.64, 7.486], [1.097, 7.594, 9.101], [7.53, 5.58, 7.808], [8.826, 3.444, 6.593], [0.48, 1.343, 7.632], [0.002, 1.269, 6.072], [3.533, 9.895, 5.222], [1.004, 7.696, 12.047], [3.462, 3.5, 6.185], [7.404, 2.807, 6.122], [4.726, 8.61, 7.186], [8.807, 0.345, 8.633], [3.287, 2.171, 5.278], [7.416, 10.255, 14.022], [3.953, 1.818, 8.333], [0.885, 2.422, 12.441], [2.821, 0.724, 5.825], [0.947, 5.234, 13.014], [9.991, 2.781, 5.665], [6.299, 1.561, 11.239], [9.069, 2.975, 8.135], [6.995, 7.52, 12.233], [6.768, 6.92, 7.386], [9.789, 1.638, 8.692], [0.836, 6.633, 6.645], [0.897, 6.114, 11.672], [7.237, 9.408, 7.14], [4.669, 9.917, 11.141], [10.527, 1.785, 10.095], [2.137, 5.799, 10.64], [3.229, 7.18, 5.572], [1.272, 0.677, 5.311], [9.986, 9.336, 13.54], [10.037, 5.77, 10.918], [6.092, 8.586, 9.384], [2.199, 7.324, 18.881], [9.629, 5.168, 19.846], [9.503, 1.64, 19.902], [10.697, 5.106, 23.511], [2.64, 5.112, 23.55], [8.208, 3.364, 21.742], [2.954, 1.362, 18.272], [1.492, -0.143, 23.131], [6.722, 2.944, 17.629], [10.734, 3.356, 21.554], [2.641, 8.606, 23.55], [6.814, 1.619, 19.817], [5.441, 5.118, 23.492], [10.795, -0.054, 19.46], [4.072, 8.611, 22.016], [10.816, 3.412, 19.309], [3.107, 5.6, 18.201], [4.298, 8.723, 19.874], [5.443, 1.618, 23.494], [1.959, 9.988, 18.547], [10.734, 6.858, 21.554], [5.482, 6.863, 21.534], [1.475, 1.71, 19.614], [4.3, -0.16, 17.855], [9.325, 5.114, 22.038], [2.801, 8.461, 16.453], [9.324, 1.614, 22.038], [1.492, 6.859, 23.133], [8.21, 6.866, 21.743], [6.732, -0.134, 23.126], [5.441, 8.616, 23.49], [10.882, 6.744, 19.495], [1.493, 3.358, 23.133], [2.954, -0.142, 21.732], [5.481, 3.361, 21.538], [4.041, 4.907, 16.362], [7.53, 6.797, 17.945], [4.333, 5.112, 19.823], [6.734, 3.365, 23.125], [10.13, 7.463, 17.595], [1.587, 2.961, 17.464], [7.881, 5.116, 23.555], [4.233, 1.51, 19.902], [2.956, 3.361, 21.736], [10.697, 8.614, 23.51], [4.23, 0.838, 14.598], [7.01, -0.024, 17.87], [2.643, 1.608, 23.55], [5.254, 2.423, 15.184], [6.734, 6.866, 23.122], [6.778, 4.89, 19.202], [4.556, 7.051, 17.988], [5.921, 6.811, 19.376], [7.91, 4.851, 17.379], [10.796, 2.814, 15.064], [4.073, 1.611, 22.018], [7.884, 1.617, 23.56], [8.206, -0.132, 21.744], [5.599, 3.252, 19.479], [7.881, 8.617, 23.556], [4.072, 5.113, 22.018], [5.628, -0.193, 19.405], [2.953, 6.861, 21.731], [9.324, 8.617, 22.037], [9.808, 8.577, 19.851], [9.404, 5.646, 16.091], [9.267, 3.354, 17.922], [5.48, -0.136, 21.537], [10.701, 1.608, 23.507], [10.732, -0.146, 21.551], [8.192, 8.756, 17.914], [8.164, 1.579, 18.325], [7.689, 2.426, 11.835], [6.912, 8.63, 19.532], [1.615, 4.934, 19.47], [5.307, 3.517, 16.592], [10.601, 6.511, 16.431], [2.68, 1.434, 15.831], [5.275, 9.634, 14.966], [7.442, 8.715, 16.02], [6.719, 9.1, 14.742], [3.284, 8.694, 18.187], [4.775, 4.744, 13.801], [6.64, 4.571, 15.829], [9.509, -0.032, 17.92], [7.406, 3.069, 13.386], [6.206, 3.838, 14.223], [8.598, 9.971, 12.743], [4.235, 3.062, 17.953], [7.867, 8.766, 11.748], [0.884, 3.65, 13.603], [6.713, 7.8, 13.885], [1.27, 5.686, 16.961], [0.984, -0.118, 11.769]]}, "run_times": ["melt and quench of 2 cells with the learned potential PET-MAD, 64 runs (166 atoms): 2,057 to 5,194 s each on 4 vCPUs (AMD EPYC, Intel Xeon).", "r²SCAN relaxation, 127 runs (166 atoms): 99 to 726 s each on 16 vCPUs (AMD EPYC, Intel Xeon).", "HSE06 single point, 4 runs (166 atoms): 439 to 823 s each on 16 vCPUs (AMD EPYC, Intel Xeon)."]}